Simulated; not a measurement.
{"formula": "ScAl3", "space_group": "Pm-3m", "property": "relaxed structure and ground state", "method": {"name": "optB86b-vdW", "program": "VASP 6.6.1", "in_general": "The crystal is relaxed with density functional theory in VASP, a plane-wave PAW code, using optB86b-vdW, a nonlocal van der Waals functional, with spin. DFT starts from a learned potential's guess (PET-MAD or PET-OMat) where that lies near the starting structure, and from the starting structure too where the guess goes far. A few collinear magnetic orders are tried wherever a moment survives, and the relaxation keeps the starting symmetry unless such an order lowers it. All this is at 0 K, for perfectly ordered crystals, without zero-point energy, spin–orbit coupling or a Hubbard U. VASP gives the energies, forces and stresses, and our own optimiser moves the atoms and the cell, with the stress corrected for the finite cutoff."}, "structure": {"cell": {"a": 4.09}, "sites": [["Sc", "1a", 0, 0, 0], ["Al", "3c", 0, 0.5, 0.5]], "relaxed_in": "optB86b-vdW", "starting_structure": "a calculated one from the Materials Project", "before_relaxation": {"space_group": "Pm-3m", "cell": {"a": 4.088}, "sites": [["Sc", "1a", 0, 0, 0], ["Al", "3c", 0, 0.5, 0.5]]}}, "values": {"volume_Å3_per_atom": 17.11, "density_g_per_cm3": 3.06, "formation_energy_eV_per_atom": -0.48, "band_gap_eV": 0.0, "magnetic_order": "none"}, "notes_on_the_results": {"notes": ["Relaxed ScAl₃: space group Pm-3m, 4 atoms in the primitive cell, 17.11 Å³ per atom, 3.06 g/cm³", "Neighbours: Sc has 12 Al at 2.89 Å [cuboctahedron]. Al has 4 Sc at 2.89 Å and 8 Al at 2.89 Å [cuboctahedron].", "Formation energy: −0.480 eV per atom, from hcp Sc (space group P6_3/mmc) and fcc Al (space group Fm-3m).", "Magnetism: no moments survive from a start with parallel spins.", "Band gap (optB86b-vdW): none, so it is a metal. The density of states at the Fermi level, averaged over about 0.1 eV, is 0.34 per eV per atom."]}, "run_times": {"this_calculation": ["VASP, optB86b-vdW single point (4 atoms, 5×5×5 k-mesh, spin-polarised, light settings): 10 s on 16 vCPUs (AMD EPYC).", "The learned potential PET-OMat, finite-difference Hessian to precondition DFT's relaxation, 2 runs (4 atoms): 11 to 13 s each on 4 vCPUs (AMD EPYC).", "VASP, optB86b-vdW relaxation, 2 runs (4 atoms): 27 s (7×7×7 k-mesh, 2 steps) and 57 s (1,458 k-points, 3 steps) on 16 vCPUs (Intel Xeon).", "VASP, optB86b-vdW single point with band energies (4 atoms, 686 k-points, bands at 78 k-points): 25 s on 16 vCPUs (AMD EPYC).", "Together these used 33 vCPU-minutes."]}}